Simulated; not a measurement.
{"formula": "Cs3GeTe3", "space_group": "C2/c", "property": "relaxed structure and formation energy", "method": {"name": "r²SCAN+rVV10", "program": "dft"}, "notes": ["The values with spin–orbit coupling rest on a further run, with no atom moved. All the others leave it out.", "The hull is built from a list of measured and predicted phases of these elements, in the same method. Most of those were relaxed by a learned potential and then loosely by DFT, which in a few left the potential's cell as it was.", "A label such as Cs1 counts that element's sites, in the structure's order.", "The formation energy is relative to bcc Cs, diamond Ge and trigonal Te.", "The gap in r²SCAN+rVV10 is typically 20 to 30% too narrow, by our tests."], "caution": "Some of these results are doubtful; see the notes after them.", "values": {"formation_energy_eV_per_atom": -1.012, "energy_above_hull_meV_per_atom": 0, "cohesive_energy_eV_per_atom": 3.0, "band_gap_eV": 1.45, "gap_is_direct": false, "least_direct_gap_eV": 1.48, "density_g_per_cm3": 4.65, "volume_Å3_per_atom": 43.53, "magnetic_order": "none", "formation_energy_with_spin_orbit_eV_per_atom": -1.009, "band_gap_with_spin_orbit_eV": 1.35, "least_direct_gap_with_spin_orbit_eV": 1.37, "dimensions_of_bonding": 3, "is_polar": false, "nearest_neighbours_Å": {"Ge–Ge": 2.57, "Ge–Te": 2.59, "Cs–Te": 3.68}, "neighbours": {"Cs1": "6 Te (2 at 3.80, 2 at 3.84 and 2 at 3.86 Å)", "Cs2": "6 Te (2 at 3.71, 2 at 3.96 and 2 at 3.97 Å)", "Cs3": "7 Te at 3.78 to 4.09 Å and 2 Cs at 4.08 and 4.20 Å", "Cs4": "7 Te (6 at 3.68 to 4.19 and 1 at 4.71 Å), 2 Cs at 4.08 and 4.54 Å and 2 Ge at 4.36 and 4.38 Å [1 more Te at 5.21 Å]", "Ge": "1 Ge at 2.57 Å and 3 Te (1 at 2.59, 1 at 2.61 and 1 at 2.62 Å) [GeTe₃, with angles of 107, 108 and 110°]", "Te1": "1 Ge at 2.59 Å and 6 Cs at 3.80 to 3.98 Å", "Te2": "1 Ge at 2.61 Å and 7 Cs at 3.68 to 4.19 Å", "Te3": "1 Ge at 2.62 Å and 7 Cs (6 at 3.78 to 4.09 and 1 at 4.71 Å)"}, "lowest_mixture_of_other_formulas": [{"formula": "Cs2Te2", "space_group": "Pbam", "share_of_atoms": 0.857, "formation_energy_eV_per_atom": -1.103, "structure_is_from": "the Materials Project"}, {"formula": "Ge", "share_of_atoms": 0.143}], "energy_above_that_mixture_meV_per_atom": -66}, "measured": ["Measured at an unlisted temperature: a = 17.027 Å, b = 14.237 Å, c = 10.104 Å and β = 96.70° (Zeitschrift für Naturforschung B 54, 1095, 1999; COD 7221040). The relaxed volume is 0.2% larger. In the measured cell, the relaxed fractional coordinates put every atom within 0.11 Å of its measured place.", "Measured: volume 43.44 Å³/atom (diffraction)."], "structure": {"cell": {"a": 17.091, "b": 14.255, "c": 10.082, "beta": 97.01}, "sites": [["Cs", "4e", 0, 0.0823, 0.25], ["Cs", "4e", 0, 0.3915, 0.25], ["Cs", "8f", 0.0912, 0.3169, 0.6281], ["Cs", "8f", 0.2094, 0.0318, 0.6754], ["Ge", "8f", 0.1825, 0.2583, 0.0421], ["Te", "8f", 0.0832, 0.1398, 0.9223], ["Te", "8f", 0.1284, 0.4267, 0.9832], ["Te", "8f", 0.1903, 0.2305, 0.2998]], "relaxed_in": "r²SCAN+rVV10", "before_relaxation": {"source": "a measured one from the Crystallography Open Database", "space_group": "C2/c", "cell": {"a": 17.027, "b": 14.237, "c": 10.104, "beta": 96.7}, "sites": [["Cs", "4e", 0, 0.0823, 0.25], ["Cs", "4e", 0, 0.3956, 0.25], ["Cs", "8f", 0.0921, 0.3118, 0.6264], ["Cs", "8f", 0.2137, 0.0288, 0.6822], ["Ge", "8f", 0.1825, 0.2578, 0.0403], ["Te", "8f", 0.0854, 0.1371, 0.9241], ["Te", "8f", 0.1256, 0.4237, 0.9792], ["Te", "8f", 0.1892, 0.2327, 0.2963]]}}, "notes_on_the_results": {"notes": ["DFT reaches this structure both by itself and after a learned potential has taken the relaxation's first steps. No distortion of lower symmetry was looked for, except any that an order of spins or orbitals brings, so the crystal may be unstable against one.", "Learned potentials relaxed some other structures of this formula and put them higher, and DFT didn't calculate them, so one may still be lower.", "No moments survive from a start with parallel spins.", "The band gap is indirect, from Γ to a point near k = (1.06, 0, −0.33). The least direct gap lies at a point near k = (1.07, 0, −0.33). Here k is in the reciprocal axes of the conventional cell."], "on_the_method": {"known_error": "On compounds with a large volume per atom in our tests, it missed measured formation enthalpies by 0.06 eV per atom and volumes by 1.7% on average. Its competing phases and elements may have used any of our builds. Put on one zero, their energies agreed within 0.13 meV per atom in nine of ten, but about one magnetic run in fifty ended in another state."}}, "run_times": {"relaxation_and_ground_state": ["The learned potential PET-MAD, first guess at the structure, which DFT may not use (28 atoms): 12 s on 4 vCPUs (AMD EPYC).", "r²SCAN+rVV10 single point, 3 runs (28 atoms): from 25 s (9 k-points) to 46 s (8 k-points, spin-polarised) on 4 vCPUs (Intel Xeon 6975P-C), summing to 1.9 min.", "r²SCAN+rVV10 relaxation (28 atoms, 8 k-points, 7 steps): 50 s on 4 vCPUs (AMD EPYC 9R45).", "r²SCAN+rVV10 relaxation (28 atoms, 9 k-points, 5 steps): 19 s on 16 vCPUs (AMD EPYC).", "r²SCAN+rVV10 relaxation (28 atoms, 36 k-points, 2 steps): 4 s on one H100 GPU.", "r²SCAN+rVV10 single point with band energies, 2 runs (28 atoms, 8 k-points): 22 s (bands at 15 k-points) and 27 s (bands at 30 k-points) on 16 vCPUs.", "r²SCAN+rVV10 single point with band energies, 2 runs (28 atoms, 8 k-points): 39 s (bands at 10 k-points) and 46 s (bands at 24 k-points) on 4 vCPUs (Intel Xeon 6975P-C).", "r²SCAN+rVV10+SOC single point with band energies (28 atoms, 9 k-points, bands at 11 k-points): 52 s on 16 vCPUs (AMD EPYC).", "Together these used 49 vCPU-minutes and 4 s of an H100."]}}